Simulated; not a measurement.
{"formula": "BaGa2Cl8", "space_group": "P2/c", "property": "relaxed structure and formation energy", "method": {"name": "r²SCAN+rVV10", "program": "dft", "known_error": "On layered crystals in our tests, it missed measured formation enthalpies by 0.08 eV per atom and volumes by 1.9% on average. Its competing phases and elements may have used any of our builds. Put on one zero, their energies agreed within 0.13 meV per atom in nine of ten, but about one magnetic run in fifty ended in another state."}, "notes": ["The hull is built from a list of measured and predicted phases of these elements, in the same method. Most of those were relaxed by a learned potential and then loosely by DFT, which in a few left the potential's cell as it was.", "A label such as Cl1 counts that element's sites, in the structure's order.", "The formation energy is relative to bcc Ba, α-Ga and Cl₂ molecules.", "Our list of phases has no other structure of this formula, so none was compared.", "The gap of a halide in r²SCAN+rVV10 is typically 25 to 35% too narrow, by our tests."], "structure": {"cell": {"a": 7.636, "b": 7.045, "c": 12.456, "beta": 103.67}, "sites": [["Ba", "2e", 0, 0.1388, 0.25], ["Ga", "4g", 0.2163, 0.2843, 0.9497], ["Cl", "4g", 0.0714, 0.213, 0.6043], ["Cl", "4g", 0.2692, 0.4309, 0.3966], ["Cl", "4g", 0.2956, 0.277, 0.1298], ["Cl", "4g", 0.3588, 0.076, 0.8726]], "relaxed_in": "r²SCAN+rVV10", "before_relaxation": {"source": "a guess, made by putting other elements into another crystal's structure, and relaxing or resizing it with learned potentials", "space_group": "P2/c", "cell": {"a": 8.026, "b": 7.218, "c": 12.719, "beta": 100.96}, "sites": [["Ba", "2e", 0, 0.1524, 0.25], ["Ga", "4g", 0.1936, 0.2709, 0.9417], ["Cl", "4g", 0.0761, 0.1979, 0.6026], ["Cl", "4g", 0.2453, 0.4627, 0.373], ["Cl", "4g", 0.2715, 0.2927, 0.1155], ["Cl", "4g", 0.3327, 0.0511, 0.8773]]}}, "values": {"formation_energy_eV_per_atom": -1.864, "energy_above_hull_meV_per_atom": 0, "cohesive_energy_eV_per_atom": 3.57, "band_gap_eV": 4.98, "gap_is_direct": false, "least_direct_gap_eV": 5.0, "density_g_per_cm3": 2.86, "volume_Å3_per_atom": 29.59, "magnetic_order": "none", "dimensions_of_bonding": 2, "is_polar": false, "nearest_neighbours_Å": {"Ga–Cl": 2.18, "Ba–Cl": 3.14}, "neighbours": {"Ba": "8 Cl (2 at 3.14, 2 at 3.17 and 4 at 3.19 Å)", "Ga": "4 Cl (3 at 2.18 and 1 at 2.20 Å) [GaCl₄ tetrahedron, angles 106 to 113°]", "Cl1": "1 Ga at 2.20 Å and 1 Ba at 3.19 Å", "Cl2": "1 Ga at 2.18 Å and 1 Ba at 3.17 Å", "Cl3": "1 Ga at 2.18 Å and 1 Ba at 3.14 Å", "Cl4": "1 Ga at 2.18 Å and 1 Ba at 3.19 Å"}, "shortest_distances_of_other_pairs_Å": {"Ba–Ga": 3.98}, "lowest_mixture_of_other_formulas": [{"formula": "GaCl3", "space_group": "P2_1/c", "share_of_atoms": 0.727, "formation_energy_eV_per_atom": -1.366, "structure_is_by_analogy": true}, {"formula": "BaCl2", "space_group": "Pnma", "share_of_atoms": 0.273, "formation_energy_eV_per_atom": -3.03, "structure_is_from": "the Materials Project"}], "energy_above_that_mixture_meV_per_atom": -45}, "notes_on_the_results": {"notes": ["DFT reaches this structure both by itself and after a learned potential has taken the relaxation's first steps. No distortion of lower symmetry was looked for, except any that an order of spins or orbitals brings, so the crystal may be unstable against one.", "Through its 8 Cl, Ba shares edges with 2 Ga, and corners with 4 Ga. Through its 4 Cl, Ga shares an edge with 1 Ba, and corners with 2 Ba.", "The strongest bonds, judged by their lengths, form layers, and the shortest contact between those is Cl–Cl at 3.55 Å.", "The GaCl₃ in the mixture lies 5 meV per atom below a measured form, which is in space group C2/m (COD 8103997).", "No moments survive from a start with parallel spins.", "The band gap is indirect, from the zone-boundary point k = (0.5, 0, 0) to Γ. The least direct gap lies at Γ. Here k is in the reciprocal axes of the conventional cell."]}, "run_times": {"relaxation_and_ground_state": ["The learned potential PET-MAD, first guess at the structure, which DFT may not use (22 atoms): 13 s on 4 vCPUs (Intel Xeon).", "r²SCAN+rVV10 single point, 2 runs (22 atoms, 18 k-points, spin-polarised): 12 s each on 16 vCPUs (Intel Xeon).", "r²SCAN+rVV10 relaxation, 4 runs (22 atoms): from 7 s (12 k-points, 4 steps) to 13 s (18 k-points, 8 steps) on 16 vCPUs, summing to 43 s.", "r²SCAN+rVV10 single point with band energies, 2 runs (22 atoms, 18 k-points): 7 s (bands at 21 k-points) and 14 s (bands at 69 k-points) on 16 vCPUs (AMD EPYC).", "Together these used 24 vCPU-minutes."]}}